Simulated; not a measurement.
{"formula": "Zr2Bi", "space_group": "I4/mmm", "property": "Bader charges", "method": {"name": "r²SCAN, with Bader's analysis of the density", "program": "our DFT code", "known_error": "In our tests on over 100 crystals, our DFT code's and VASP's mean charges of an element differed by 0.01 e in the median, and by about 0.3 e at most, in perchlorates, where our DFT code's match a calculation with all the electrons."}, "notes": ["Sites are numbered by element in the order of the structure's list, and are given only where an element's atoms differ by 0.05 e or more.", "A Bader charge is not an oxidation state: in a salt it's usually smaller, and in an alloy it also counts how the atoms share the space.", "Our own script averages the atoms' charges, and gives any maximum of the density on a bond between two like atoms of a non-metal or metalloid to those atoms.", "Electrons between the atoms, as in an electride, count as an atom's unless the density has a maximum there.", "The values leave out spin–orbit coupling."], "caution": "The crystal's structure or ground state is in some doubt; see the notes after the results.", "values": {"mean_charges_e": {"Zr": 0.85, "Bi": -1.71}, "charges_of_unlike_sites_e": {"Zr1": 0.61, "Zr2": 1.1}, "mean_basin_volumes_Å3": {"Zr": 19.1, "Bi": 33.3}}, "structure": {"cell": {"a": 4.198, "c": 16.24}, "sites": [["Zr", "4c", 0, 0.5, 0], ["Zr", "4e", 0, 0, 0.1761], ["Bi", "4e", 0, 0, 0.3608]], "relaxed_in": "r²SCAN", "starting_structure": "a calculated one from the Open Quantum Materials Database"}, "ground_state": {"method": "r²SCAN", "program": "our DFT code", "energy_above_hull_meV_per_atom": 0, "magnetic_order": "none"}, "notes_on_the_results": {"notes": ["The remaining notes are on the crystal's structure and ground state.", "Learned potentials relaxed some other structures of this formula and put them higher, and DFT didn't calculate them, so one may still be lower."]}, "run_times": {"this_property": ["Our DFT code, r²SCAN single point with Bader charges (6 atoms, 576 k-points): 14 s on 4 vCPUs (AMD EPYC)."]}}